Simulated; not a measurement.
{"material": "amorphous Nb₀.₆Hf₀.₄O₁.₆₇N₀.₄₂ on InGaAs₂", "family": "amorphous insulators on silicon, germanium and other cubic channels", "design": {"channel": "InGaAs2", "host": "Nb", "guest": "Hf", "share": 0.4, "nitrogen": 0.2}, "what": "one periodic stack of amorphous Nb₀.₆Hf₀.₄O₁.₆₇N₀.₄₂ and InGaAs₂(001), with two interfaces", "formula": "Ga24Hf18In24Nb27As40N21O84", "method": "A stack is periodic, with two abrupt interfaces on InGaAs₂(001), and has no native oxide, interlayer, hydrogen or fixed charge. Both of the channel's faces end in Ga and In. The insulator has just enough extra anions to take the electrons of the faces' cut bonds. The channel is an unstrained, ordered cell of eight atoms, and not a random alloy. The insulator was melted and quenched between the faces by the learned potential PET-MAD, with every mass set to 25 u, under restraints that keep the channel whole, its back bonds free of anions, the anions apart and the film unpolarised. Then r²SCAN relaxed it for up to about eight steps at one k-point, with the channel's inner planes held, and lined up the two sides by the potentials at their atoms. The insulator's edges are medians over 6 cells of the glass alone, which PET-MAD quenched and r²SCAN relaxed. They are from PBE0 with 1/ε∞ of exact exchange, in one snapshot of PET-MAD's zero-point and 300 K vibrations. The channel's edges are HSE06's at r²SCAN's lattice, with the valence edge raised as spin–orbit coupling raises r²SCAN's. The code is our DFT code, but for the channel's lattice and spin–orbit shift and the glass's ε∞, which are VASP's.", "check_against_measurements": {"summary": "This method failed its check, against internal photoemission from one group on 12 channels and photoemission from seven groups on silicon. Between channels, a change in the insulator's conduction edge over the channel's valence edge was 0.68 eV off (root mean square), where 0.5 was allowed and predicting no change gives 0.70. A change of insulator was 0.69 eV off for electrons, against 0.64, and 0.87 for holes, against 0.92. Without silica, both were about twice as far off as predicting no change. Against internal photoemission, the conduction edges of insulators other than silica lay 0.5 eV too low on silicon, on average, and 0.5 eV too high on germanium. Barriers for holes were 0.7 eV too high on average, and Al₂O₃'s and HfO₂'s on silicon 0.9 to 2.3 eV too high. Nine of the alloy channels weren't compared, SiGe among them. The channel's gap, which the barrier for electrons subtracts, is unchecked, as are the density, the permittivity and the bonds.", "properties": {}}, "caveats": ["The potential feels no long-range field, and it sets where the ions near the interface end up, and so the interface's dipole. Melting eight pairs again in r²SCAN moved their mean barriers by up to 0.7 eV, and the standard errors leave that out.", "A stack has a gap if r²SCAN gives it over 0.3 eV at its one k-point. The others are averaged in, and the mean is unsound if they are the majority.", "By our own rule, a cell is partly crystallised if its cations' strongest Bragg peak is over half a perfect crystal's. Glassy ones have 0.15 to 0.4 of it, and some lie between.", "The hybrid's gaps of these glasses can miss those of real films by about 2 eV either way. Silica's is 9.9 eV against a measured 8.9 (Afanas'ev and Stesmans, 2000)."], "this_stack": {"electron_barrier_ev": 1.194, "hole_barrier_ev": 2.167, "r2scan_gap_at_one_k_point_ev": 1.453}, "mean_of_all_stacks": {"electron_barrier_ev": 1.334, "hole_barrier_ev": 2.033, "percent_with_a_gap": 100.0}, "partly_crystallised": false, "strongest_bragg_peak_of_the_cations": 0.187, "mean_atom_of_the_channel_faces": {"bonds_to_insulator_anions": 2.0, "bonds_to_insulator_cations": 0.062, "bonds_along_the_face": 0.0, "share_with_under_four_bonds": 0.062}, "largest_force_left_ev_angstrom": 0.092, "quench_ps": 13.8, "structure_from_learned_potential": {"lattice_angstrom": [[11.782, 0.0, 0.0], [0.0, 11.782, 0.0], [0.0, 0.0, 32.636]], "sites_fractional": [["Ga", 0.969, 0.9928, 0.4551], ["In", 0.3292, 0.2676, 0.4574], ["Ga", 0.0051, 0.4815, 0.4398], ["In", 0.2691, 0.7801, 0.4464], ["Ga", 0.5051, 0.9646, 0.4544], ["In", 0.7516, 0.2914, 0.4593], ["Ga", 0.4684, 0.5109, 0.4409], ["In", 0.7836, 0.7732, 0.4536], ["As", 0.1324, 0.3479, 0.4063], ["As", 0.4014, 0.1101, 0.4101], ["As", 0.0998, 0.8758, 0.4081], ["As", 0.375, 0.6425, 0.3962], ["As", 0.6056, 0.3809, 0.4069], ["As", 0.8837, 0.1464, 0.4109], ["As", 0.6256, 0.8635, 0.406], ["As", 0.8877, 0.6252, 0.4051], ["Ga", 0.0017, 0.2477, 0.3612], ["In", 0.2445, 0.9992, 0.3633], ["Ga", 0.0026, 0.7478, 0.3597], ["In", 0.2426, 0.4935, 0.3604], ["Ga", 0.5028, 0.2482, 0.3609], ["In", 0.7561, 0.0098, 0.3644], ["Ga", 0.5064, 0.7545, 0.3576], ["In", 0.7474, 0.5014, 0.3612], ["As", 0.1151, 0.125, 0.3159], ["As", 0.385, 0.375, 0.3159], ["As", 0.1151, 0.625, 0.3159], ["As", 0.385, 0.875, 0.3159], ["As", 0.6151, 0.125, 0.3159], ["As", 0.885, 0.375, 0.3159], ["As", 0.6151, 0.625, 0.3159], ["As", 0.885, 0.875, 0.3159], ["Ga", 0.0, 0.0, 0.2707], ["In", 0.25, 0.25, 0.2707], ["Ga", 0.0, 0.5, 0.2707], ["In", 0.25, 0.75, 0.2707], ["Ga", 0.5, 0.0, 0.2707], ["In", 0.75, 0.25, 0.2707], ["Ga", 0.5, 0.5, 0.2707], ["In", 0.75, 0.75, 0.2707], ["As", 0.1151, 0.375, 0.2256], ["As", 0.385, 0.125, 0.2256], ["As", 0.1151, 0.875, 0.2256], ["As", 0.385, 0.625, 0.2256], ["As", 0.6151, 0.375, 0.2256], ["As", 0.885, 0.125, 0.2256], ["As", 0.6151, 0.875, 0.2256], ["As", 0.885, 0.625, 0.2256], ["Ga", 0.0, 0.25, 0.1805], ["In", 0.25, 0.0, 0.1805], ["Ga", 0.0, 0.75, 0.1805], ["In", 0.25, 0.5, 0.1805], ["Ga", 0.5, 0.25, 0.1805], ["In", 0.75, 0.0, 0.1805], ["Ga", 0.5, 0.75, 0.1805], ["In", 0.75, 0.5, 0.1805], ["As", 0.1151, 0.125, 0.1354], ["As", 0.385, 0.375, 0.1354], ["As", 0.1151, 0.625, 0.1354], ["As", 0.385, 0.875, 0.1354], ["As", 0.6151, 0.125, 0.1354], ["As", 0.885, 0.375, 0.1354], ["As", 0.6151, 0.625, 0.1354], ["As", 0.885, 0.875, 0.1354], ["Ga", 0.0, 0.0053, 0.0882], ["In", 0.2512, 0.2432, 0.0894], ["Ga", 0.0081, 0.4942, 0.0889], ["In", 0.2417, 0.7567, 0.0905], ["Ga", 0.5016, 0.0036, 0.0875], ["In", 0.7555, 0.2447, 0.0903], ["Ga", 0.4984, 0.5045, 0.0933], ["In", 0.7451, 0.7567, 0.0893], ["As", 0.1253, 0.3689, 0.042], ["As", 0.386, 0.1274, 0.0405], ["As", 0.1277, 0.8926, 0.0402], ["As", 0.3823, 0.6297, 0.0511], ["As", 0.6238, 0.3855, 0.0526], ["As", 0.8801, 0.1216, 0.0403], ["As", 0.6251, 0.8907, 0.0407], ["As", 0.8914, 0.6301, 0.0453], ["Ga", 0.9943, 0.2517, 0.9984], ["In", 0.2938, 0.9764, 0.9879], ["Ga", 0.9655, 0.7975, 0.0107], ["In", 0.3016, 0.4698, 0.005], ["Ga", 0.5079, 0.2775, 0.0047], ["In", 0.7674, 0.997, 0.9833], ["Ga", 0.4963, 0.7568, 0.0074], ["In", 0.7308, 0.5299, 0.0061], ["O", 0.5392, 0.5631, 0.7943], ["O", 0.7327, 0.2626, 0.6557], ["O", 0.1887, 0.7771, 0.6198], ["N", 0.3373, 0.4417, 0.469], ["Hf", 0.8012, 0.2314, 0.5975], ["Hf", 0.9799, 0.5983, 0.8504], ["Hf", 0.2667, 0.6388, 0.6064], ["O", 0.7472, 0.5875, 0.7862], ["O", 0.4448, 0.9777, 0.7456], ["O", 0.922, 0.7647, 0.8469], ["O", 0.8748, 0.8609, 0.9748], ["Nb", 0.6417, 0.5299, 0.7452], ["O", 0.4621, 0.3431, 0.6638], ["Nb", 0.606, 0.155, 0.9222], ["O", 0.5092, 0.4745, 0.5519], ["O", 0.3194, 0.3429, 0.5869], ["O", 0.2418, 0.4358, 0.884], ["N", 0.508, 0.2206, 0.7652], ["O", 0.2984, 0.5492, 0.5557], ["O", 0.192, 0.3141, 0.8039], ["O", 0.745, 0.0534, 0.9175], ["O", 0.0241, 0.4456, 0.823], ["Nb", 0.0926, 0.5402, 0.6948], ["O", 0.3167, 0.3689, 0.7471], ["O", 0.9319, 0.3838, 0.4806], ["O", 0.0105, 0.8798, 0.6596], ["O", 0.563, 0.5184, 0.8779], ["Nb", 0.461, 0.3134, 0.5619], ["N", 0.6001, 0.1692, 0.9762], ["O", 0.2306, 0.3269, 0.6751], ["N", 0.416, 0.7534, 0.7106], ["O", 0.5923, 0.1122, 0.6912], ["O", 0.0519, 0.6817, 0.709], ["O", 0.8624, 0.2234, 0.8079], ["N", 0.2957, 0.9984, 0.5452], ["Hf", 0.1268, 0.0412, 0.5473], ["O", 0.3146, 0.6627, 0.4931], ["O", 0.3715, 0.7524, 0.5644], ["N", 0.6079, 0.7741, 0.6432], ["Nb", 0.4548, 0.1168, 0.7213], ["O", 0.6769, 0.6321, 0.6991], ["Nb", 0.1116, 0.0868, 0.9107], ["Nb", 0.1538, 0.533, 0.9155], ["Nb", 0.3703, 0.2619, 0.7931], ["O", 0.1404, 0.8672, 0.8301], ["O", 0.9023, 0.3494, 0.9702], ["Nb", 0.0008, 0.3378, 0.5316], ["O", 0.3717, 0.1269, 0.6727], ["Nb", 0.9244, 0.5352, 0.6045], ["Nb", 0.2281, 0.5232, 0.4993], ["O", 0.0322, 0.9407, 0.5826], ["Nb", 0.9842, 0.9068, 0.8427], ["O", 0.6814, 0.3829, 0.7411], ["O", 0.5645, 0.7799, 0.9056], ["O", 0.6714, 0.0874, 0.6177], ["Nb", 0.6474, 0.9259, 0.6107], ["Hf", 0.3905, 0.5008, 0.8626], ["Hf", 0.2872, 0.2192, 0.6298], ["O", 0.0857, 0.42, 0.7352], ["Nb", 0.383, 0.6243, 0.7593], ["Nb", 0.3231, 0.8684, 0.738], ["O", 0.9829, 0.9274, 0.7779], ["N", 0.7612, 0.9226, 0.6599], ["O", 0.7689, 0.648, 0.4977], ["O", 0.7179, 0.2713, 0.9048], ["O", 0.082, 0.9967, 0.4926], ["Nb", 0.9107, 0.0845, 0.7686], ["O", 0.8156, 0.5367, 0.8673], ["O", 0.808, 0.1334, 0.5462], ["Nb", 0.68, 0.5242, 0.8361], ["Hf", 0.8073, 0.1495, 0.8662], ["N", 0.9164, 0.37, 0.5805], ["O", 0.5619, 0.9722, 0.5092], ["O", 0.065, 0.1172, 0.8523], ["O", 0.4642, 0.2381, 0.9057], ["N", 0.0372, 0.1904, 0.7639], ["Nb", 0.5158, 0.6743, 0.6746], ["O", 0.6872, 0.3799, 0.8221], ["O", 0.9697, 0.4969, 0.6602], ["O", 0.9403, 0.0252, 0.7092], ["O", 0.7072, 0.479, 0.945], ["N", 0.4849, 0.5396, 0.719], ["O", 0.7279, 0.9075, 0.564], ["O", 0.136, 0.4143, 0.5303], ["O", 0.8645, 0.0156, 0.8293], ["Nb", 0.6878, 0.5517, 0.5291], ["Nb", 0.2227, 0.7321, 0.8386], ["O", 0.6208, 0.2947, 0.5859], ["Nb", 0.4488, 0.6216, 0.5331], ["O", 0.8775, 0.7039, 0.6303], ["N", 0.9028, 0.133, 0.6335], ["Nb", 0.4135, 0.9061, 0.5421], ["O", 0.496, 0.9398, 0.5921], ["O", 0.412, 0.5958, 0.6389], ["O", 0.3535, 0.1319, 0.8318], ["Nb", 0.4426, 0.8597, 0.9126], ["N", 0.1297, 0.6633, 0.8818], ["O", 0.4429, 0.1806, 0.6003], ["O", 0.2163, 0.2143, 0.8956], ["N", 0.253, 0.5723, 0.7338], ["N", 0.4475, 0.4029, 0.9756], ["Hf", 0.0271, 0.7884, 0.6084], ["O", 0.1627, 0.1208, 0.6081], ["O", 0.6646, 0.1525, 0.8356], ["O", 0.9239, 0.2786, 0.8796], ["N", 0.7708, 0.1282, 0.7435], ["O", 0.0524, 0.1527, 0.9574], ["Nb", 0.1632, 0.2456, 0.731], ["O", 0.7083, 0.4102, 0.5061], ["Hf", 0.0122, 0.855, 0.7222], ["O", 0.5822, 0.6824, 0.5519], ["O", 0.0119, 0.9541, 0.8973], ["O", 0.5844, 0.639, 0.9845], ["Hf", 0.0398, 0.0511, 0.6482], ["O", 0.7778, 0.554, 0.5767], ["Nb", 0.3529, 0.1358, 0.8891], ["O", 0.8509, 0.7819, 0.7192], ["O", 0.4275, 0.3589, 0.8317], ["N", 0.0464, 0.6149, 0.5849], ["Hf", 0.1706, 0.4867, 0.7878], ["O", 0.1072, 0.5761, 0.468], ["O", 0.3924, 0.8738, 0.4787], ["Hf", 0.35, 0.4489, 0.6885], ["O", 0.1815, 0.5579, 0.9692], ["O", 0.29, 0.1547, 0.749], ["Nb", 0.7731, 0.767, 0.6706], ["N", 0.3077, 0.5808, 0.8163], ["O", 0.4293, 0.2503, 0.5128], ["Hf", 0.7817, 0.0928, 0.6794], ["O", 0.0916, 0.6406, 0.803], ["O", 0.3212, 0.7764, 0.7857], ["O", 0.9976, 0.4961, 0.9065], ["Hf", 0.531, 0.526, 0.9433], ["N", 0.257, 0.0154, 0.9221], ["N", 0.4058, 0.8413, 0.9693], ["O", 0.6841, 0.1357, 0.4776], ["O", 0.5367, 0.5896, 0.4838], ["Hf", 0.8424, 0.3939, 0.918], ["O", 0.3857, 0.5795, 0.9173], ["O", 0.0557, 0.1937, 0.5332], ["Hf", 0.0302, 0.2672, 0.8255], ["N", 0.185, 0.8978, 0.7188], ["O", 0.4879, 0.0219, 0.9046], ["O", 0.2098, 0.5388, 0.6541], ["N", 0.8328, 0.9332, 0.4807], ["Nb", 0.7312, 0.023, 0.5136], ["Hf", 0.6851, 0.2373, 0.7828], ["O", 0.3374, 0.7915, 0.8719], ["O", 0.125, 0.1497, 0.6888], ["Hf", 0.5687, 0.2255, 0.6417]]}, "structure_after_r2scan": {"lattice_angstrom": [[11.782, 0.0, 0.0], [0.0, 11.782, 0.0], [0.0, 0.0, 32.636]], "sites_fractional": [["Ga", 0.9651, 0.0028, 0.4535], ["In", 0.3034, 0.2643, 0.4574], ["Ga", 0.9925, 0.4781, 0.4399], ["In", 0.2661, 0.7763, 0.4454], ["Ga", 0.498, 0.9667, 0.4539], ["In", 0.7453, 0.2959, 0.4608], ["Ga", 0.4628, 0.5057, 0.4417], ["In", 0.7863, 0.7818, 0.4522], ["As", 0.1237, 0.3476, 0.4061], ["As", 0.3951, 0.1135, 0.4103], ["As", 0.0948, 0.8736, 0.4087], ["As", 0.3749, 0.6406, 0.3962], ["As", 0.6015, 0.3793, 0.4073], ["As", 0.8753, 0.1496, 0.4095], ["As", 0.6212, 0.8643, 0.4061], ["As", 0.8823, 0.6258, 0.4044], ["Ga", 0.9975, 0.2446, 0.3603], ["In", 0.2426, 0.997, 0.3641], ["Ga", 0.0012, 0.7461, 0.3595], ["In", 0.2408, 0.492, 0.3609], ["Ga", 0.5001, 0.2461, 0.3613], ["In", 0.753, 0.008, 0.3642], ["Ga", 0.5054, 0.7535, 0.3577], ["In", 0.7435, 0.4985, 0.3614], ["As", 0.1151, 0.125, 0.3159], ["As", 0.385, 0.375, 0.3159], ["As", 0.1151, 0.625, 0.3159], ["As", 0.385, 0.875, 0.3159], ["As", 0.6151, 0.125, 0.3159], ["As", 0.885, 0.375, 0.3159], ["As", 0.6151, 0.625, 0.3159], ["As", 0.885, 0.875, 0.3159], ["Ga", 0.0, 0.0, 0.2707], ["In", 0.25, 0.25, 0.2707], ["Ga", 0.0, 0.5, 0.2707], ["In", 0.25, 0.75, 0.2707], ["Ga", 0.5, 0.0, 0.2707], ["In", 0.75, 0.25, 0.2707], ["Ga", 0.5, 0.5, 0.2707], ["In", 0.75, 0.75, 0.2707], ["As", 0.1151, 0.375, 0.2256], ["As", 0.385, 0.125, 0.2256], ["As", 0.1151, 0.875, 0.2256], ["As", 0.385, 0.625, 0.2256], ["As", 0.6151, 0.375, 0.2256], ["As", 0.885, 0.125, 0.2256], ["As", 0.6151, 0.875, 0.2256], ["As", 0.885, 0.625, 0.2256], ["Ga", 0.0, 0.25, 0.1805], ["In", 0.25, 0.0, 0.1805], ["Ga", 0.0, 0.75, 0.1805], ["In", 0.25, 0.5, 0.1805], ["Ga", 0.5, 0.25, 0.1805], ["In", 0.75, 0.0, 0.1805], ["Ga", 0.5, 0.75, 0.1805], ["In", 0.75, 0.5, 0.1805], ["As", 0.1151, 0.125, 0.1354], ["As", 0.385, 0.375, 0.1354], ["As", 0.1151, 0.625, 0.1354], ["As", 0.385, 0.875, 0.1354], ["As", 0.6151, 0.125, 0.1354], ["As", 0.885, 0.375, 0.1354], ["As", 0.6151, 0.625, 0.1354], ["As", 0.885, 0.875, 0.1354], ["Ga", 0.0023, 0.0041, 0.0895], ["In", 0.2516, 0.2424, 0.0886], ["Ga", 0.0095, 0.4936, 0.0882], ["In", 0.2413, 0.7551, 0.0899], ["Ga", 0.4964, 0.0036, 0.0895], ["In", 0.7549, 0.2475, 0.0922], ["Ga", 0.499, 0.5021, 0.0929], ["In", 0.7495, 0.7504, 0.0904], ["As", 0.1242, 0.3664, 0.0405], ["As", 0.3863, 0.1233, 0.0395], ["As", 0.1235, 0.891, 0.0399], ["As", 0.377, 0.6207, 0.0507], ["As", 0.6234, 0.3804, 0.0517], ["As", 0.884, 0.1257, 0.0454], ["As", 0.6115, 0.8775, 0.0471], ["As", 0.8923, 0.6299, 0.0429], ["Ga", 0.9909, 0.2475, 0.9984], ["In", 0.2888, 0.9693, 0.9878], ["Ga", 0.9518, 0.8088, 0.0111], ["In", 0.3051, 0.4595, 0.0024], ["Ga", 0.5164, 0.2641, 0.0028], ["In", 0.7382, 0.0097, 0.002], ["Ga", 0.4892, 0.7486, 0.0082], ["In", 0.7268, 0.5295, 0.0063], ["O", 0.5319, 0.5626, 0.7927], ["O", 0.7053, 0.2554, 0.6545], ["O", 0.1774, 0.7786, 0.6171], ["N", 0.3283, 0.4399, 0.4671], ["Hf", 0.7805, 0.2332, 0.5983], ["Hf", 0.9733, 0.5962, 0.8512], ["Hf", 0.244, 0.6349, 0.6045], ["O", 0.7385, 0.5857, 0.7848], ["O", 0.4321, 0.9732, 0.7494], ["O", 0.9128, 0.7618, 0.8459], ["O", 0.8508, 0.8832, 0.9827], ["Nb", 0.6337, 0.5315, 0.7437], ["O", 0.4516, 0.3457, 0.6621], ["Nb", 0.6064, 0.1388, 0.9222], ["O", 0.4734, 0.4617, 0.5539], ["O", 0.2876, 0.3395, 0.5943], ["O", 0.2304, 0.4346, 0.8844], ["N", 0.4971, 0.2216, 0.7661], ["O", 0.2744, 0.5446, 0.5539], ["O", 0.1844, 0.3113, 0.8046], ["O", 0.7256, 0.0442, 0.9043], ["O", 0.0189, 0.4448, 0.8243], ["Nb", 0.0814, 0.537, 0.6953], ["O", 0.3051, 0.3687, 0.7497], ["O", 0.9177, 0.3747, 0.4796], ["O", 0.0025, 0.8852, 0.6557], ["O", 0.5558, 0.5162, 0.8771], ["Nb", 0.4247, 0.3048, 0.5649], ["N", 0.616, 0.1433, 0.9785], ["O", 0.2167, 0.3354, 0.679], ["N", 0.4083, 0.7528, 0.7092], ["O", 0.5791, 0.1051, 0.6937], ["O", 0.0428, 0.6797, 0.7092], ["O", 0.8547, 0.2254, 0.8042], ["N", 0.2782, 0.9793, 0.5461], ["Hf", 0.1114, 0.0315, 0.5458], ["O", 0.3052, 0.6561, 0.492], ["O", 0.361, 0.7411, 0.5635], ["N", 0.6, 0.768, 0.6409], ["Nb", 0.4445, 0.1137, 0.7254], ["O", 0.6678, 0.6342, 0.6983], ["Nb", 0.1067, 0.0857, 0.9109], ["Nb", 0.1438, 0.5307, 0.917], ["Nb", 0.3602, 0.2611, 0.7962], ["O", 0.133, 0.8659, 0.8288], ["O", 0.896, 0.3405, 0.9694], ["Nb", 0.9868, 0.3306, 0.5318], ["O", 0.3678, 0.1375, 0.6756], ["Nb", 0.9165, 0.5314, 0.6048], ["Nb", 0.2147, 0.5172, 0.4975], ["O", 0.0136, 0.9119, 0.5679], ["Nb", 0.9779, 0.9021, 0.8405], ["O", 0.6735, 0.3845, 0.739], ["O", 0.5564, 0.7637, 0.9075], ["O", 0.6508, 0.0792, 0.6185], ["Nb", 0.6359, 0.9182, 0.6088], ["Hf", 0.381, 0.4995, 0.8646], ["Hf", 0.2575, 0.211, 0.6344], ["O", 0.0746, 0.4216, 0.7376], ["Nb", 0.3747, 0.6211, 0.7593], ["Nb", 0.3137, 0.8642, 0.7373], ["O", 0.975, 0.9243, 0.7757], ["N", 0.7493, 0.9198, 0.659], ["O", 0.768, 0.6548, 0.4959], ["O", 0.7096, 0.2647, 0.9052], ["O", 0.0854, 0.0218, 0.4873], ["Nb", 0.9047, 0.0839, 0.7668], ["O", 0.8076, 0.535, 0.8659], ["O", 0.784, 0.1356, 0.5476], ["Nb", 0.6725, 0.5218, 0.8349], ["Hf", 0.7928, 0.1526, 0.8619], ["N", 0.9033, 0.3696, 0.581], ["O", 0.5551, 0.9721, 0.5081], ["O", 0.0722, 0.1299, 0.8539], ["O", 0.4645, 0.2244, 0.9097], ["N", 0.0328, 0.1899, 0.7623], ["Nb", 0.5053, 0.6718, 0.673], ["O", 0.6816, 0.3775, 0.8211], ["O", 0.9586, 0.493, 0.6613], ["O", 0.9358, 0.0255, 0.7081], ["O", 0.7054, 0.4783, 0.9447], ["N", 0.4759, 0.5394, 0.7174], ["O", 0.7175, 0.9054, 0.5622], ["O", 0.127, 0.3963, 0.5252], ["O", 0.8667, 0.0213, 0.8272], ["Nb", 0.6852, 0.5613, 0.5272], ["Nb", 0.2143, 0.7288, 0.8385], ["O", 0.5839, 0.2812, 0.5859], ["Nb", 0.4345, 0.6081, 0.5336], ["O", 0.87, 0.7003, 0.6307], ["N", 0.885, 0.1359, 0.6337], ["Nb", 0.4007, 0.8959, 0.541], ["O", 0.4846, 0.9318, 0.5903], ["O", 0.3949, 0.5922, 0.6394], ["O", 0.3456, 0.1306, 0.8339], ["Nb", 0.4378, 0.8486, 0.9132], ["N", 0.1235, 0.6614, 0.8828], ["O", 0.4055, 0.1691, 0.602], ["O", 0.2205, 0.2142, 0.902], ["N", 0.2453, 0.5708, 0.734], ["N", 0.4546, 0.3927, 0.9741], ["Hf", 0.0153, 0.7859, 0.606], ["O", 0.1422, 0.1072, 0.6073], ["O", 0.6526, 0.1551, 0.8306], ["O", 0.913, 0.2782, 0.8772], ["N", 0.7634, 0.1225, 0.7423], ["O", 0.0482, 0.146, 0.9586], ["Nb", 0.1621, 0.2511, 0.7327], ["O", 0.6994, 0.4144, 0.5083], ["Hf", 0.0051, 0.8544, 0.7194], ["O", 0.57, 0.6664, 0.5541], ["O", 0.0061, 0.9558, 0.894], ["O", 0.5817, 0.6344, 0.9855], ["Hf", 0.0238, 0.0583, 0.6515], ["O", 0.7751, 0.5605, 0.5754], ["Nb", 0.3487, 0.129, 0.8914], ["O", 0.8433, 0.7824, 0.7181], ["O", 0.4179, 0.3548, 0.8357], ["N", 0.0431, 0.6074, 0.5865], ["Hf", 0.1653, 0.4847, 0.7887], ["O", 0.089, 0.5733, 0.4696], ["O", 0.3868, 0.8722, 0.4776], ["Hf", 0.3432, 0.4544, 0.6844], ["O", 0.1768, 0.5512, 0.9704], ["O", 0.2817, 0.1528, 0.7514], ["Nb", 0.7643, 0.7647, 0.6699], ["N", 0.3022, 0.5779, 0.8166], ["O", 0.3826, 0.2426, 0.5166], ["Hf", 0.7618, 0.0908, 0.6781], ["O", 0.0861, 0.6391, 0.8041], ["O", 0.3068, 0.7711, 0.7844], ["O", 0.9868, 0.4954, 0.908], ["Hf", 0.5312, 0.5233, 0.9428], ["N", 0.2494, 0.0075, 0.9223], ["N", 0.4009, 0.8338, 0.9702], ["O", 0.6774, 0.1382, 0.4762], ["O", 0.5315, 0.5816, 0.4857], ["Hf", 0.836, 0.3886, 0.9178], ["O", 0.3799, 0.5733, 0.9199], ["O", 0.0239, 0.184, 0.5381], ["Hf", 0.0201, 0.268, 0.8247], ["N", 0.177, 0.8973, 0.7166], ["O", 0.482, 0.0101, 0.9059], ["O", 0.1952, 0.5397, 0.6541], ["N", 0.8312, 0.9403, 0.4803], ["Nb", 0.7202, 0.024, 0.5123], ["Hf", 0.6776, 0.2391, 0.7791], ["O", 0.3305, 0.7843, 0.872], ["O", 0.1282, 0.1556, 0.686], ["Hf", 0.5379, 0.209, 0.6418]]}, "definitions": "The barrier for holes is the channel's valence edge less the insulator's, and that for electrons is the insulator's conduction edge less the channel's. By our own rule, the glass's valence edge passes over one filled level for every 20 anions, which in oxides usually puts it 0.2 to 0.7 eV under the highest, and with nitrogen can put it further. Its conduction edge passes over up to as many empty levels that are spread over fewer than ten atoms.", "run_times": ["r²SCAN and HSE06 on the channel's crystal in our DFT code (8 atoms): 279 s on 16 vCPUs (AMD EPYC).", "melt, quench and vibrations of the glass with PET-MAD, 6 runs (102 atoms): 808 to 2,005 s each on 4 vCPUs (AMD EPYC, Intel Xeon).", "r²SCAN relaxation of the glass in our DFT code, 6 runs (102 atoms): 357 to 1,742 s each on 16 vCPUs (Intel Xeon).", "levels of the glass in our DFT code, once with HSE06 and twice with dielectric-dependent PBE0, 6 runs (102 atoms): 383 to 773 s each on 16 vCPUs (Intel Xeon).", "melt and quench of the insulator on the channel with PET-MAD, 10 runs (238 atoms): 601 to 1,536 s each on 16 vCPUs (AMD EPYC, Intel Xeon).", "r²SCAN relaxation of the stack in our DFT code, 10 runs (238 atoms): 359 to 952 s each on 16 vCPUs (Intel Xeon)."]}